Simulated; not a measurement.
{"formula": "LaPdIn", "space_group": "Pnma", "property": "electric field gradients and quadrupole couplings", "method": {"name": "r²SCAN", "program": "our DFT code", "known_error": "In our tests on 74 crystals, 83 quadrupole couplings of various elements lay typically 10% from the measured ones, and within 25% four times in five, though small ones can be far off."}, "notes": ["The gradients are for atoms at rest. Vzz is the tensor's principal value of largest size. A coupling is the size of eQVzz/h, for the isotope's tabulated quadrupole moment Q (Stone, IAEA, INDC(NDS)-0833, 2021).", "Spin–orbit coupling is left out, which can move the gradients at and beside In. In our tests it moved some heavy elements' by next to nothing, and Bi's in Bi₂Se₃ by over half.", "The gradient at Pd is what is left of large parts that cancel. In our repeats of gradients over 0.3 × 10²¹ V/m² that passed our other checks, our DFT code's and VASP's sizes differed by over a quarter at 3 of 36 sites of Pd and 12 of 55 of Pt."], "caution": "Some of these results are doubtful; see the notes after them.", "structure": {"cell": {"a": 7.363, "b": 4.706, "c": 8.356}, "sites": [["La", "4c", 0.0451, 0.25, 0.1788], ["Pd", "4c", 0.2613, 0.25, 0.8839], ["In", "4c", 0.1421, 0.25, 0.5641]], "relaxed_in": "r²SCAN", "starting_structure": "a calculated one from the Open Quantum Materials Database"}, "values": {"sites": {"La": {"Vzz_1e21_V_per_m2": 7.97, "asymmetry": 0.57, "isotope": "139La", "quadrupole_coupling_size_MHz": 39.7, "highest_NQR_line_MHz": 8.22}, "Pd": {"Vzz_1e21_V_per_m2": 15.7, "asymmetry": 0.06, "isotope": "105Pd", "quadrupole_coupling_size_MHz": 251, "highest_NQR_line_MHz": 75.3}, "In": {"Vzz_1e21_V_per_m2": -7.84, "asymmetry": 0.59, "Vzz_axis": "at 42° to its shortest bond (to Pd)", "isotope": "115In", "quadrupole_coupling_size_MHz": 146, "highest_NQR_line_MHz": 23.7}}}, "ground_state": {"method": "r²SCAN", "program": "our DFT code", "energy_above_hull_meV_per_atom": 12, "magnetic_order": "none"}, "notes_on_the_results": {"notes": ["By Löwdin's projections, In's p orbital along the axis of Vzz holds 0.85 electrons, and the two across it 0.72 each on average. These counts move charge from anions to cations, so they compare only between sites with like neighbours, and to about 0.03 electron. In our tests an imbalance of under 0.2 electron followed the gradient poorly.", "At La and Pd, a coarser mesh of k-points may change the gradient by up to a quarter, or by 0.04 × 10²¹ V/m² where it is small.", "The remaining notes are on the crystal's structure and ground state.", "The crystal lies 12 meV per atom above another structure of this formula, one from OQMD in space group P-62m."]}, "run_times": {"this_property": ["Our DFT code, r²SCAN single point with electric field gradients, 2 runs (12 atoms): 9 s (320 k-points) and 19 s (660 k-points) on 16 vCPUs (AMD EPYC).", "Our DFT code, r²SCAN single point (12 atoms, 320 k-points): 13 s on 16 vCPUs (AMD EPYC).", "Together these used 11 vCPU-minutes."]}}